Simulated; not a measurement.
{"formula": "FeCo3", "space_group": "Imma", "property": "plasma frequency and Fermi velocity", "method": {"name": "r²SCAN", "program": "The DFT code and BoltzTraP2 26.3.1", "known_error": "In our tests on 28 metals, its plasma frequencies missed the measured ones by 13% in the median and were mostly too high, most of all in the magnets Fe and FeSn, at 1.7 and 2.6 times the measured."}, "notes": ["BoltzTraP2 interpolated the bands from 927 irreducible k-points. The sums over the Fermi surface are at 300 K, without spin–orbit coupling. The plasma frequency is Drude's, unscreened. All electrons are taken to have one mean free path λ, which isn't calculated. Correlations that make electrons heavier are left out.", "These are the figures of the magnetic order that is given, and can change much with that order.", "The remaining notes are on the crystal's structure and ground state.", "r²SCAN puts the magnetic metals Cr, Fe and Co too low in energy beside many of their compounds, so one that has been made can seem unstable, most of all where that element is among its competing phases.", "r²SCAN can give a metal moments that are too large, or that the real one lacks, and can choose the wrong order."], "structure": {"cell": {"a": 2.815, "b": 3.988, "c": 15.935}, "sites": [["Fe", "4e", 0, 0.25, 0.0629], ["Co", "4e", 0, 0.25, 0.3138], ["Co", "4e", 0, 0.25, 0.5628], ["Co", "4e", 0, 0.25, 0.8106]], "relaxed_in": "r²SCAN", "starting_structure": "a calculated one from the Alexandria database"}, "values": {"plasma_frequency_eV": 6.87, "rms_fermi_velocity_1e5_m_per_s": 5.61, "resistivity_times_mean_free_path_1e-16_ohm_m2": 7.56, "lowest_plasma_frequency_eV": 6.33, "highest_plasma_frequency_eV": 7.14, "resistivity_times_mean_free_path_along_best_axis_1e-16_ohm_m2": 6.34, "resistivity_times_mean_free_path_along_worst_axis_1e-16_ohm_m2": 11.5, "spin_polarisation_of_current_percent": 61}, "ground_state": {"method": "r²SCAN", "program": "dft", "energy_above_hull_meV_per_atom": 3, "magnetic_order": "ferromagnetic"}, "notes_on_the_results": {"notes": ["The plasma frequency is 7.14 eV along b, 7.12 along a and 6.33 along c, with a root mean square of 6.87.", "The resistivity times λ is 6.34 × 10⁻¹⁶ Ω m² along b, 6.59 along a and 11.5 along c, with a harmonic mean of 7.56.", "The mean plasma frequency is 6.17 eV for the majority spin and 3.03 eV for the minority spin, which add in squares. In these sums the two spins have 0.13 and 0.51 states per eV and atom, with root-mean-square velocities of 11.3 and 2.77 × 10⁵ m/s. With one relaxation time, the current's spin polarisation is 61%, in favour of the majority spin."]}, "run_times": {"this_property": ["r²SCAN single point with band energies, 7 runs (8 atoms, 1,200 k-points, spin-polarised): from 16 s (bands at 142 k-points) to 29 s (bands at 309 k-points) on 16 vCPUs (AMD EPYC), summing to 2.8 min.", "BoltzTraP2, band interpolation and Boltzmann transport, 3 runs (8 atoms, 19 bands): from 31 s (142 irreducible k-points) to 51 s (927 irreducible k-points) on 4 vCPUs (AMD EPYC), summing to 1.9 min.", "Together these used 53 vCPU-minutes."]}}